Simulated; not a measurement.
{"formula": "Li3AtBr2", "space_group": "Cc", "property": "electric field gradients and quadrupole couplings", "method": {"name": "r²SCAN+rVV10", "program": "dft", "known_error": "In our tests on 74 crystals, 83 quadrupole couplings of various elements lay typically 10% from the measured ones, and within 25% four times in five, though small ones can be far off."}, "notes": ["The gradients are for atoms at rest. Vzz is the tensor's principal value of largest size. A coupling is the size of eQVzz/h, for the isotope's tabulated quadrupole moment Q (Stone, IAEA, INDC(NDS)-0833, 2021). A site's number counts its element's sites in the structure's order.", "Spin–orbit coupling is left out, which can move the gradients at and beside At. In our tests it moved some heavy elements' by next to nothing, and Bi's in Bi₂Se₃ by over half.", "We haven't compared a gradient at At with measurement, so the known error doesn't cover it.", "The remaining notes are on the crystal's structure and ground state.", "Nearly all the compounds of At from which the hull is built are copies of like elements' compounds, so a missing competing phase is likelier than usual.", "Spin–orbit coupling, left out unless a result names it, is strong in At. In our r²SCAN tests it raised four astatides' formation energies by 0.2 eV per At atom, lowered KAtF₄'s by as much, and narrowed the astatides' gaps by up to 0.9 eV.", "The gap in r²SCAN+rVV10 is typically 20 to 30% too narrow, by our tests.", "With spin–orbit coupling a gap in r²SCAN+rVV10 is usually too narrow, so it needn't be nearer the real one than the gap without."], "caution": "Some of these results are doubtful; see the notes after them.", "structure": {"cell": {"a": 7.428, "b": 12.855, "c": 7.401, "beta": 109.32}, "sites": [["Li", "4a", 0, 0.0823, 0], ["Li", "4a", 0.0443, 0.2312, 0.5028], ["Li", "4a", 0.0504, 0.4, 0.0355], ["At", "4a", 0.4049, 0.0883, 0.1338], ["Br", "4a", 0.4048, 0.2558, 0.6389], ["Br", "4a", 0.4064, 0.4186, 0.138]], "relaxed_in": "r²SCAN+rVV10", "starting_structure": "a guess, made by putting other elements into another crystal's structure, with its cell estimated from like compounds, by learned potentials and a fit to DFT's volumes"}, "values": {"sites": {"Li1": {"Vzz_1e21_V_per_m2": 0.037, "asymmetry": 0.26, "isotope": "7Li", "quadrupole_coupling_size_MHz": 0.036, "highest_NQR_line_MHz": 0.018}, "Li2": {"Vzz_1e21_V_per_m2": 0.041, "asymmetry": 0.17, "isotope": "7Li", "quadrupole_coupling_size_MHz": 0.04, "highest_NQR_line_MHz": 0.02}, "Li3": {"Vzz_1e21_V_per_m2": -0.043, "asymmetry": 0.63, "isotope": "7Li", "quadrupole_coupling_size_MHz": 0.042, "highest_NQR_line_MHz": 0.022}, "At": {"Vzz_1e21_V_per_m2": -5.6, "asymmetry": 0.23}, "Br1": {"Vzz_1e21_V_per_m2": 1.84, "asymmetry": 0.9, "Vzz_axis": "at 85° to its shortest bond (to Li)", "isotope": "79Br", "quadrupole_coupling_size_MHz": 13.7, "highest_NQR_line_MHz": 7.73}, "Br2": {"Vzz_1e21_V_per_m2": 2.98, "asymmetry": 0.41, "Vzz_axis": "at 61° to its shortest bond (to Li)", "isotope": "79Br", "quadrupole_coupling_size_MHz": 22.3, "highest_NQR_line_MHz": 11.5}}}, "ground_state": {"method": "r²SCAN+rVV10", "program": "dft", "energy_above_hull_meV_per_atom": 24, "magnetic_order": "none"}, "notes_on_the_results": {"notes": ["By Löwdin's projections, Br1's p orbital along the axis of Vzz holds 1.91 electrons, and the two across it 1.92 each on average; Br2's p orbital along the axis of Vzz holds 1.91 electrons, and the two across it 1.92 each on average. These counts move charge from anions to cations, so they compare only between sites with like neighbours, and to about 0.03 electron. In our tests an imbalance of under 0.2 electron followed the gradient poorly.", "Where the asymmetry is near 1, Vzz's sign and axis say little."]}, "run_times": {"this_property": ["r²SCAN+rVV10 single point with electric field gradients (12 atoms, 5×5×5 k-mesh): 18 s on 16 vCPUs (Intel Xeon).", "r²SCAN+rVV10 single point (12 atoms, 5×5×5 k-mesh): 9 s on 16 vCPUs (AMD EPYC).", "Together these used 7.2 vCPU-minutes."]}}